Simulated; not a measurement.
{"step": "AlH3(N(CH3)3)* → AlH2(N(CH3)3)* + H*", "covered_by": "F*, 21 in the cell, or 15.1 a nm²", "face": "Al₃Ta(110)", "about": "Part of a network of reactions for the thermal atomic layer deposition of Al3Ta on itself. The slab was cut from the crystal at rev-vdW-DF2's lattice (a = 3.846, c = 8.550 Å), and is 8.1 Å thick, with its lowest 57% of atoms held and Al outermost. In rev-vdW-DF2 it had the lowest surface energy of 23 endings of 9 low-index faces that aren't polar, each in its smallest cell, at chemical potentials midway between those of the film's equilibria with its two neighbouring solids. In rev-vdW-DF2's tests of this slab with Cl, CO and an adatom, a finer k-mesh than the energies' moved an energy of adsorption by up to 0.01 eV (0.7%), a wider cell (where the site was the same) by 0.01 eV (0.6%), and more held layers by 0.04 eV (2.3%), where the percentages are of those energies' mean size.", "method": "Plane-wave PAW DFT in our DFT code. rev-vdW-DF2 made the structures and vibrations, from starts that learned potentials proposed, and r²SCAN+rVV10, optB88-vdW and RPBE are single points on those structures. optB88-vdW is close kin to rev-vdW-DF2, so their agreement shows little. RPBE has no dispersion, so it binds large fragments too weakly, to the slab and to each other. A star marks what is adsorbed. Energies are electronic, with no zero-point energy unless they say so. PET-MAD ran with D3 dispersion. The slab is Al66Ta18, with its lowest 48 atoms held, in a cell of 1.40 nm² by 30 Å, with a dipole correction. Its k-mesh is 2×2 shifted for structures and 3×3 for energies, which are extrapolated from a Gaussian smearing of 0.2 eV. Each energy had a search for lower electronic states. rev-vdW-DF2's also tested for a magnet, and the other methods have spin only where it found one. In a bond or a structure the slab's atoms are marked (s) and the layer's (l), and z is from the slab's highest atom under the layer alone. Atoms count as bonded within 1.22 times the sum of their covalent radii plus 0.1 Å, and hollows of different stacking aren't told apart. Wavenumbers are with the slab held still, so by the reduced mass the stretch of a bond to one of its atoms is too low, by up to about half where that atom is much the lighter. The layer is held still too, so the stretch of a heavy atom's bond to one of its light atoms can be several times too low. The layer's copies are spectators, and whatever the equation names is added to them. Every structure has that same count, which stay whole on the slab but are arranged anew, and its energy is taken against the layer alone, as its own search arranged it, which needn't be the lowest way. What is added can squeeze the spectators into the rest of a small cell, which can cost more than on a wide face at this coverage. Only a metal atom that is added, bare or in a complex, may bond to spectators, and not if one of its ligands is their like. Any other bond to one counts as another species, and so as another step. Whether such a layer would form, or last at a process's temperature, isn't tested here. Each reactant and product is at its lowest found, in a cell of its own with the whole layer. But AlH3(N(CH3)3)* was sought by landing the free molecule, so a lower form may lie behind a barrier. A path may pass through such a form, and the values still count from the given one.", "the_layer_alone_in_rev-vdW-DF2": {"copies_by_their_bonds": {"F to 2 Al": 15, "F to 1 Al and 1 Ta": 3, "F to 1 Al": 2, "F to 2 Al and 1 Ta": 1}, "copies_under_a_slab_atom": 1, "it_rebuilds_the_face": "It moves atoms of the slab by up to about 1.6 Å."}, "search": "The learned potential PET-MAD began 18 scans and 40 guesses with the bonds half made, tried tops in 80 further arrangements of the spectators, and refined the lowest. DFT tried 3 of its lowest paths, and a lower one may exist. Moves between sites, of the spectators too, are taken to be faster than the step.", "known_errors": ["Against 15 barriers of small molecules on Ru, Rh, Ir and NiAl, derived from measurements (three are those of functionals that match molecular beams, one of them RPBE), the mean absolute error was 0.41 eV (46% of the mean size) in rev-vdW-DF2, 0.50 (55%) in r²SCAN+rVV10, 0.35 (39%) in optB88-vdW and 0.16 (18%) in RPBE. On average rev-vdW-DF2 put the 7 from the gas 0.56 eV (77%) too low, the 5 splittings on the surface 0.29 eV (31%) too low and the 3 recombinations 0.28 eV (22%) too high. In rev-vdW-DF2, 29 differences between them of over 0.2 eV (0.87 on average) were 58% off, and 86% had the right sign. So rev-vdW-DF2 missed our pass mark (0.2 eV and 25%, with differences under 50% off and 85% right in sign). RPBE met it. Trends between faces are barely tested. No measured case had a halogen, a precursor or a large ligand, or was on Mo or a silicide.", "In all 26 whole reactions that were checked against tabulated enthalpies (of metal halides, carbonyls and RuO₄), all four methods put the way from the gaseous precursor to the film too far uphill, by a mean 1.6 to 1.9 eV a molecule (47% to 57% of the mean size). Their spread doesn't show this error, and how it's shared among the steps is unknown.", "That check is of clean faces. Among spectators only two values were checked, water's binding among O on Ru and CO's barrier to burning among O on Rh (with 0.44 of a layer, against the measured 0.5), and the mean absolute error was 0.18 eV (20% of the mean size) in rev-vdW-DF2, 0.33 (37%) in r²SCAN+rVV10, 0.18 (21%) in optB88-vdW and 0.27 (30%) in RPBE. These are too few for a pass.", "A lower arrangement may exist. A fragment that is no step's reactant has seldom had such a start.", "Of 161 random states and tops on covered faces, a search twice as long from another seed found one lower by over 0.1 eV for 29 (18%), by 1.12 eV at most, and only a higher one for 25. It found one for 1 of the 2 that had none.", "In 14 random cases with no spin in the narrower cells, VASP's r²SCAN+rVV10 gave the saddles' heights over their two ends within 0.008 eV of this program's on average (1.0% of their mean size), and 0.04 eV at worst."], "outcome": "The top is a saddle that was converged on DFT's forces, with a negative curvature along its mode. DFT relaxations from its two sides gave the structures before and after it. Those could stop at 0.05 eV/Å, so either may be a shelf and no true minimum.", "top_above_the_reactants_eV": {"covered": {"rev-vdW-DF2": 0.11, "r²SCAN+rVV10": 0.13, "optB88-vdW": 0.1, "RPBE": 0.12, "range": "0.03 eV, 26% of their mean size (0.03 eV without RPBE)"}, "clean": {"rev-vdW-DF2": 0.12, "r²SCAN+rVV10": 0.12, "optB88-vdW": 0.13, "RPBE": 0.14}}, "top_above_the_free_molecule_eV": {"covered": {"rev-vdW-DF2": -1.29, "r²SCAN+rVV10": -1.34, "optB88-vdW": -1.54, "RPBE": -0.58, "range": "0.96 eV, 81% of their mean size (0.25 eV without RPBE)", "signs": "agree"}, "clean": {"rev-vdW-DF2": -1.48, "r²SCAN+rVV10": -1.71, "optB88-vdW": -1.4, "RPBE": -0.62}}, "rise_of_the_top_from_the_clean_face_eV": {"rev-vdW-DF2": 0.19, "r²SCAN+rVV10": 0.37, "optB88-vdW": -0.14, "RPBE": 0.04, "range": "0.51 eV, 276% of their mean size (0.51 eV without RPBE)", "signs": "differ"}, "rates": {"about": "By transition-state theory, at kT/h over the highest in free energy of the top and the two sides, with no tunnelling, diffusion or count of equivalent paths. Where two fragments meet, a constant is per site, and is to be multiplied by both coverages. The adsorbate's atoms vibrate harmonically on a rigid slab, with imaginary modes and those under 50 cm⁻¹ raised to that, which understates the entropy of what is loosely bound. They leave out the layer's own vibrations and the entropy of its arrangements. The products apart have no energy here, so no rise to them is counted.", "°C": [200, 300, 400], "forward": {"rev-vdW-DF2_zero_point_change_to_the_top_eV": -0.01, "rev-vdW-DF2_prefactor_over_the_top_at_300_°C_per_s": "1.7e+12", "log10_rate_constant_per_s": {"rev-vdW-DF2": [11.2, 11.4, 11.5], "r²SCAN+rVV10": [10.9, 11.2, 11.3], "optB88-vdW": [11.2, 11.4, 11.5], "RPBE": [11.0, 11.3, 11.4], "range": [0.3, 0.2, 0.2], "range_without_RPBE": [0.3, 0.2, 0.2]}}, "from_the_gas": {"about": "Of an ideal gas that is trapped at every collision, and then either leaves or takes this step, on 15 sites a nm². It assumes a free way to where the path begins, which may be a ready hole in the layer, so the real chance may be orders of magnitude lower.", "collisions_per_site_and_s_at_10_Pa": [8600.0, 7800.0, 7200.0], "log10_chance_per_collision_if_the_way_in_is_free": {"rev-vdW-DF2": [0.0, 0.0, 0.0], "r²SCAN+rVV10": [0.0, 0.0, 0.0], "optB88-vdW": [0.0, 0.0, 0.0], "RPBE": [-0.4, -1.0, -1.5], "range": [0.4, 1.0, 1.5], "range_without_RPBE": [0.0, 0.0, 0.0]}}}, "in_rev-vdW-DF2": {"apart": {"AlH3(N(CH3)3)*": "H to 1 Al; Al to a spectator's F"}, "along_the_path": {"before": {"eV_against_the_top_on_the_structures_mesh": -0.11, "parting_Al1–H15_Å": 1.78, "bonded": "H to 1 Al; Al to a spectator's F"}, "top": {"eV_against_the_top_on_the_structures_mesh": 0.0, "parting_Al1–H15_Å": 2.24, "bonded": "H to 1 Al; Al to a spectator's F"}, "after": {"eV_against_the_top_on_the_structures_mesh": -0.59, "parting_Al1–H15_Å": 4.34, "bonded": "H to 1 Al; Al to a spectator's F (×2)"}}, "at_the_top": {"bonds_to_the_slab_Å": {"H15–Al(s)": [1.6]}, "own_bonds_Å": {"Al1–N6": 2.1, "C2–N6": 1.49, "N6–C7": 1.49, "N6–C11": 1.48, "Al1–H16": 1.58, "Al1–H17": 1.59}, "bader_charge_e": 0.2, "bader_charges_e": {"Al1": 2.32, "C2": 0.28, "N6": -1.12, "C7": 0.28, "C11": 0.3}, "work_function_eV": {"the_layer_alone": 5.49, "with_it": 3.7}, "wavenumbers_cm-1": "33i 47 52 73 109 169 213 230 260 286 298 353 406 421 465 496 614 683 711 793 825 877 979 983 1034 1081 1085 1212 1224 1231 1389 1392 1427 1430 1438 1440 1455 1458 1468 1827 1859 1898 2934 2936 2941 3012 3018 3025 3061 3063 3068", "to_the_nearest_spectators_Å": ["Al1–F(l) 1.85", "H4–F(l) 2.43", "H15–F(l) 2.57"], "structure_Å": "Al1 0.00 0.00 3.16; C2 2.75 1.08 3.56; H3 2.27 1.98 3.17; H4 3.14 0.49 2.73; H5 3.58 1.36 4.23; N6 1.74 0.27 4.30; C7 1.27 1.05 5.48; H8 2.11 1.23 6.17; H9 0.85 2.00 5.15; H10 0.49 0.47 6.01; C11 2.37 -0.98 4.79; H12 1.61 -1.59 5.30; H13 2.77 -1.55 3.95; H14 3.18 -0.74 5.50; H15 1.60 -1.27 2.24; H16 -0.63 -1.29 3.83; H17 -0.48 1.50 3.37; Al(s) 1.70 -2.23 0.96; F(l) -0.33 -0.02 1.34; F(l) 3.27 1.52 0.52; F(l) 3.44 -1.86 0.55"}}, "notes": ["AlH3(N(CH3)3)* is bound differently on the clean face (Al to 4 Al and 1 Ta; H to 1 Al (×3)), so the two faces' values are of unlike states.", "On the clean face, the saddle's mode hardly changes the reacting Al–H distance, so it's mainly another motion, such as a turn, a slide or an approach to the slab.", "The two faces' tops are bound in unlike ways, so their difference includes a change of path.", "Where a top lies below the reactants or the products, the barrier is only the rise to the higher of those."], "doubts": ["The barrier to getting through the layer from the gas has no estimate here, and may be what limits this step.", "Some of these results are doubtful; see the notes after them."], "notes_on_the_results": {"doubts": ["AlH3(N(CH3)3)*, with the layer, moves an atom of the slab by about 1.92 Å, so it doesn't simply lie on the face as that was cut.", "In rev-vdW-DF2 1 of 8 starts of AlH3(N(CH3)3)* didn't stay as they were. The lowest of those became AlH2(N(CH3)3)* + H*, 0.02 eV below the given state, which may be short-lived.", "The top, with the layer, moves an atom of the slab by about 2.02 Å, so it doesn't simply lie on the face as that was cut.", "The top is taken against the reactant's rearranged layer too."]}, "run_times": ["a search for a fragment's layers with the learned potential PET-MAD (114 atoms): 6,255 s on 16 vCPUs (AMD EPYC).", "anneals by molecular dynamics, and relaxations with a learned potential, and not DFT (105 atoms): 99 s on one shared H100.", "relaxations with a learned potential, and not DFT (105 atoms): 2 s on one shared H100.", "rev-vdW-DF2 relaxation of a slab in our DFT code, 5 runs (105 atoms): 83 to 253 s each on 16 vCPUs (AMD EPYC, Intel Xeon).", "rev-vdW-DF2 single point on a slab in our DFT code, with a search for lower electronic states, 6 runs (105 to 122 atoms): 30 to 578 s each on 16 vCPUs (AMD EPYC, Intel Xeon).", "a search for a fragment's poses with the learned potential PET-MAD (101 atoms): 1,610 s on 16 vCPUs (AMD EPYC).", "a search for a step's saddles with the learned potential PET-MAD, 2 runs (101 to 122 atoms): 925 to 3,060 s each on 16 vCPUs (AMD EPYC, Intel Xeon).", "a search for a fragment's poses among spectators with the learned potential PET-MAD (122 atoms): 2,355 s on 16 vCPUs (AMD EPYC).", "rev-vdW-DF2 search for a saddle and its ends in our DFT code, with the learned potential PET-MAD choosing the steps (122 atoms): 4,235 s on 16 vCPUs (AMD EPYC).", "r²SCAN+rVV10 single point on a slab in our DFT code, with a search for lower electronic states, 3 runs (105 to 122 atoms): 215 to 379 s each on 16 vCPUs (Intel Xeon).", "optB88-vdW single point on a slab in our DFT code, with a search for lower electronic states, 3 runs (105 to 122 atoms): 91 to 198 s each on 16 vCPUs (Intel Xeon).", "RPBE single point on a slab in our DFT code, with a search for lower electronic states, 3 runs (105 to 122 atoms): 64 to 176 s each on 16 vCPUs (Intel Xeon).", "rev-vdW-DF2 force constants of an adsorbate by finite differences in our DFT code, 3 runs (122 atoms): 741 to 2,477 s each on 16 vCPUs (AMD EPYC, Intel Xeon)."]}